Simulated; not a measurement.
{"formula": "Zn4SeS3", "space_group": "P-43m", "property": "a dopant's or impurity's charge states, levels and formation energy", "of": {"defect": "interstitial As"}, "series": ["Guests between the atoms in Zn4SeS3 (P-43m)", "As between the atoms in different crystals"], "results": {"r²SCAN": {"method": {"name": "r²SCAN supercell at one k-point, searched from several starting structures in PBEsol, corrected for its size, and set against HSE06's band edges, with the energies of the states that are stable or nearly so from a larger supercell of 96 atoms", "program": "VASP 6.6.1 for the supercells and the alignment of the band edges, and our DFT code for the host's permittivities, gap in HSE06 and competing phases, with our own scripts for the search, the relaxations and the size correction", "known_error": "As it's run here, against 10 measured levels of interstitials (all in Si or Ge), this method was 0.08 eV off on average, or 7% of the gap (18% at worst), where guessing mid-gap is 27% off. Any that it didn't find in the gap (2) count as at its edge. That passed our mark. The tests of the method as it's run here weren't blind: the calculation, and our rules for which values count, were refined after results on those cases had been seen, though nothing was fitted to them. Formation energies were checked only for 8 interstitial 3d metals in Si, and were 0.43 eV (16%) from measured ones on average, and mostly too low.", "formation_energies": "They are VASP's, all raised by 0.01 eV, which is our DFT code's difference from it on single points at a charge of 0, each with its own elements. That is because VASP's PAW files here are lighter."}, "values": {"host_band_gap_in_HSE06_eV": 3.03, "stable_charges": [3, 1, 0, -1], "further_charges_may_be_stable": true, "transition_levels": [{"charges": "+3/+1", "above_valence_band_eV": 0.58, "below_conduction_band_eV": 2.46}, {"charges": "+1/0", "above_valence_band_eV": 1.3, "below_conduction_band_eV": 1.74}, {"charges": "0/-1", "above_valence_band_eV": 2.14, "below_conduction_band_eV": 0.89}], "formation_energy_with_fermi_level_at_valence_band_top_eV": {"+4": 2.01, "+3": 1.27, "+2": 1.85, "+1": 2.42, "0": 3.72, "-1": 5.86}, "formation_energy_with_fermi_level_in_mid_gap_eV": 3.72, "growth_for_these_energies": {"favours_the_defect": "most", "chemical_potentials_from_elements_at_0_K_eV": {"As": 0.0}, "in_equilibrium_with": ["elemental As"]}, "unpaired_electrons": {"+3": 0, "+1": 0, "0": 1, "-1": 0}, "capture_of_a_carrier": {"charge_before": 1, "captures": "electron", "zero_phonon_line_eV": 1.74, "relaxation_energy_eV": 1.74, "mean_phonon_energy_meV": null, "huang_rhys_factor": null, "classical_barrier_to_nonradiative_capture_eV": null, "emission_peak_if_radiative_eV": null, "emission_width_at_300_K_eV": null}}, "bader_charges": {"method": "Bader's partition of r²SCAN's density in our DFT code, on VASP's structures and spins, in units of e. They are usually much smaller than formal charges.", "by_the_cell's_charge": {"+3": {"guest": 0.85, "nearest_neighbours": [{"element": "Se", "count": 1, "mean_charge": -0.64, "in_the_perfect_crystal": -0.84}, {"element": "S", "count": 2, "mean_charge": -0.78, "in_the_perfect_crystal": -0.97}]}, "+1": {"guest": 0.22, "nearest_neighbours": [{"element": "Zn", "count": 1, "mean_charge": 0.79, "in_the_perfect_crystal": 0.94}, {"element": "Se", "count": 1, "mean_charge": -0.67, "in_the_perfect_crystal": -0.84}, {"element": "S", "count": 1, "mean_charge": -0.83, "in_the_perfect_crystal": -0.97}]}, "0": {"guest": -0.05, "nearest_neighbours": [{"element": "Zn", "count": 2, "mean_charge": 0.82, "in_the_perfect_crystal": 0.93}, {"element": "S", "count": 1, "mean_charge": -0.83, "in_the_perfect_crystal": -0.97}]}, "−1": {"guest": -0.37, "nearest_neighbours": [{"element": "Zn", "count": 3, "mean_charge": 0.83, "in_the_perfect_crystal": 0.93}, {"element": "S", "count": 1, "mean_charge": -0.89, "in_the_perfect_crystal": -0.97}]}}}, "second_code": {"method": "Our DFT code repeated the stable states in r²SCAN as single points on VASP's structures and spins, with its own PAW files and its own energies of the elements. It then searched each for a lower electronic state, with the spin free and the atoms held. The structures, the band edges, any change in a larger supercell and any hydrogen-like estimate are taken from the first calculation, so those aren't checked.", "levels_above_valence_band": {"(+3/+1)": {"VASP_eV": 0.58, "dft_eV": 0.59, "difference_as_percent_of_the_gap": 0.5}, "(+1/0)": {"VASP_eV": 1.3, "dft_eV": 1.32, "difference_as_percent_of_the_gap": 0.8}, "(0/−1)": {"VASP_eV": 2.14, "dft_eV": 2.13, "difference_as_percent_of_the_gap": -0.4}}, "formation_energy_from_the_elements_in_mid_gap": {"VASP_eV": 3.71, "dft_eV": 3.72, "difference_as_percent": 0.4}, "search_by_charge": {"+3": "It found no state more than 0.05 eV lower.", "+1": "It found no state more than 0.05 eV lower.", "0": "It found no state more than 0.05 eV lower.", "−1": "It found no state more than 0.05 eV lower."}}, "g0w0": {"method": "Our DFT code ran G₀W₀ from r²SCAN, without spin–orbit coupling, on the host's own cell, with a k-mesh of 3×3×3, and on the defect's closed shells, with the supercell's 48 sites and one k-point. A closed shell's quasiparticle gives the level with the atoms held, and our own code corrects that for the cell's size, taking its charge as a point. VASP's energy of the relaxation that follows is added where an electron leaves, and subtracted where one arrives. A level that takes several electrons at once is the mean of its steps. These levels weren't converged in the cell's size or checked against measurements, and a d or f level can depend strongly on the functional from which G₀W₀ starts.", "host's_gap_eV": 3.4, "levels": {"(+3/+1)": {"r²SCAN's_level_as_percent_of_HSE06's_gap": 19, "G₀W₀'s_level_above_its_valence_band_eV": 0.8, "as_percent_of_its_gap": 23, "steps": [{"from_charge": 3, "to_charge": 2, "G₀W₀'s_level_with_the_atoms_held_eV": 1.96, "r²SCAN's_relaxation_energy_eV": 1.02, "change_in_a_larger_supercell_eV": -0.06}, {"from_charge": 1, "to_charge": 2, "G₀W₀'s_level_with_the_atoms_held_eV": 0.24, "r²SCAN's_relaxation_energy_eV": 0.4, "change_in_a_larger_supercell_eV": 0.08}]}, "(+1/0)": {"r²SCAN's_level_as_percent_of_HSE06's_gap": 43, "G₀W₀'s_level_above_its_valence_band_eV": 1.64, "as_percent_of_its_gap": 48, "steps": [{"from_charge": 1, "to_charge": 0, "G₀W₀'s_level_with_the_atoms_held_eV": 3.33, "r²SCAN's_relaxation_energy_eV": 1.74, "change_in_a_larger_supercell_eV": 0.04}]}, "(0/−1)": {"r²SCAN's_level_as_percent_of_HSE06's_gap": 71, "G₀W₀'s_level_above_its_valence_band_eV": 2.41, "as_percent_of_its_gap": 71, "steps": [{"from_charge": -1, "to_charge": 0, "G₀W₀'s_level_with_the_atoms_held_eV": 1.99, "r²SCAN's_relaxation_energy_eV": 0.59, "change_in_a_larger_supercell_eV": -0.17}]}}}}, "HSE06": {"method": {"name": "HSE06 supercell at one k-point, with the atoms relaxed from where r²SCAN left them after a search in PBEsol, and corrected for its size, with r²SCAN's changes of energy in a larger supercell of 96 atoms", "program": "Our DFT code, after the semilocal runs in VASP 6.6.1, with our own scripts for the search, the relaxations and the size correction", "known_error": "As it's run here, against 9 measured levels of interstitials (all in Si or Ge), this method was 0.13 eV off on average, or 12% of the gap (28% at worst), where guessing mid-gap is 26% off. Any that it didn't find in the gap (2) count as at its edge. That missed our pass mark, since it lacked over a fifth of the levels. It gave no value for 1 more. The tests of the method as it's run here weren't blind: the calculation, and our rules for which values count, were refined after results on those cases had been seen, though nothing was fitted to them."}, "values": {"host_band_gap_eV": 3.03, "stable_charges": [3, 1, 0, -1], "transition_levels": [{"charges": "+3/+1", "above_valence_band_eV": 0.62, "below_conduction_band_eV": 2.41}, {"charges": "+1/0", "above_valence_band_eV": 1.42, "below_conduction_band_eV": 1.61}, {"charges": "0/-1", "above_valence_band_eV": 2.12, "below_conduction_band_eV": 0.91}], "capture_of_a_carrier": {"charge_before": 1, "captures": "electron", "zero_phonon_line_eV": 1.61, "relaxation_energy_eV": 1.76, "mean_phonon_energy_meV": null, "huang_rhys_factor": null, "classical_barrier_to_nonradiative_capture_eV": null, "emission_peak_if_radiative_eV": null, "emission_width_at_300_K_eV": null}}}, "DD-RSH-CAM": {"method": {"name": "DD-RSH-CAM supercell at one k-point, with the atoms relaxed from where r²SCAN left them after a search in PBEsol, and corrected for its size, with r²SCAN's changes of energy in a larger supercell of 96 atoms", "program": "Our DFT code, after the semilocal runs in VASP 6.6.1, with our own scripts for the search, the relaxations and the size correction", "known_error": "As it's run here, against 9 measured levels of interstitials (all in Si or Ge), this method was 0.23 eV off on average, or 20% of the gap (54% at worst), and mostly too high, where guessing mid-gap is 26% off. Any that it didn't find in the gap (2) count as at its edge. That missed our pass mark, since it lacked over a fifth of the levels. It gave no value for 1 more. The tests of the method as it's run here weren't blind: the calculation, and our rules for which values count, were refined after results on those cases had been seen, though nothing was fitted to them."}, "values": {"host_band_gap_eV": 3.71, "stable_charges": [3, 1, 0, -1], "transition_levels": [{"charges": "+3/+1", "above_valence_band_eV": 1.06, "below_conduction_band_eV": 2.65}, {"charges": "+1/0", "above_valence_band_eV": 1.85, "below_conduction_band_eV": 1.85}, {"charges": "0/-1", "above_valence_band_eV": 2.49, "below_conduction_band_eV": 1.22}], "capture_of_a_carrier": {"charge_before": 1, "captures": "electron", "zero_phonon_line_eV": 1.85, "relaxation_energy_eV": 1.8, "mean_phonon_energy_meV": null, "huang_rhys_factor": null, "classical_barrier_to_nonradiative_capture_eV": null, "emission_peak_if_radiative_eV": null, "emission_width_at_300_K_eV": null}}}}, "agreement": "The functionals r²SCAN, HSE06 and DD-RSH-CAM agree that this defect can turn positive (a donor level) or negative (an acceptor level), and that it is stable at a charge of +3, +1, 0 and −1. A level counts here however deep it is, and needn't dope the crystal. Further charges may be stable in r²SCAN. Of the levels that can be compared, (+3/+1) differs most: r²SCAN, HSE06 and DD-RSH-CAM put it 19%, 20% and 29% of the way up their gaps, and differ by 10% of the gap. These results aren't independent: the hybrids start from r²SCAN's structures and spins, or from each other's, and try no other charge, and r²SCAN takes HSE06's band edges.", "formation_energy_from_the_elements_in_mid_gap": {"about": "The guest comes from its element at 0 K, and any atom that it replaces returns to its own, so no compound limits their chemical potentials. The Fermi level is in the middle of HSE06's gap, and each method has its own lowest charge there. The elements have r²SCAN's structures and magnetic orders in each method, but for weak moments and moves worth under 0.05 eV, and any change that r²SCAN found in a larger supercell is added in each. Unless it's noted otherwise, the r²SCAN and rev-vdW-DF2 values are VASP's, shifted by our DFT code's difference from it on single points in r²SCAN. The HSE06 value comes from the same code and supercells as its levels, with no dispersion forces. The rev-vdW-DF2 value comes from single points in VASP on r²SCAN's structures and spins, at each charge within 0.5 eV of the lowest in r²SCAN. HSE06's and rev-vdW-DF2's formation energies haven't been checked against measurements.", "r²SCAN": {"program": "VASP, shifted towards our DFT code", "charge": 0, "energy_eV": 3.72}, "HSE06": {"program": "our DFT code", "charge": 0, "energy_eV": 3.92, "by_charge_with_fermi_level_at_valence_band_top_eV": {"+3": 1.25, "+1": 2.49, "0": 3.92, "−1": 6.03}}, "rev-vdW-DF2": {"program": "VASP, shifted towards our DFT code", "charge": 0, "energy_eV": 3.71}, "agreement": {"on_the_sign": "they agree", "spread_eV": 0.21, "spread_as_percent_of_the_mean_size": 6}}, "explaining_quantities": {"about": "These are for the first supercell, and the charges that came out stable, except those whose energy is only an estimate. Each functional relaxes from the last one's structure, and stops once it's predicted to gain under 8 meV more (16 in r²SCAN, after its first step), so distances may be a few hundredths of an Å off its own minimum, or still the last one's. One k-point can split bonds that should be equal, by as much as 6% for a soft centre in a narrow gap, and so a splitting of that size doesn't show a real distortion. A guest's move off its site may be false too. Orbitals are Kohn–Sham ones at the supercell's one k-point, which misses the band edges, and count from that functional's own valence-band top with no correction for the cell's charge, so they aren't transition levels. The nearest atoms needn't all be bonded.", "host_band_edges_on_r²SCAN's_structure_with_the_mean_potentials_aligned": {"r²SCAN": {"valence_band_top_eV": 0.0, "conduction_band_bottom_eV": 2.4}, "HSE06": {"valence_band_top_eV": -0.42, "conduction_band_bottom_eV": 2.62}}, "host_static_permittivity_in_r²SCAN_principal_values": [8.8, 8.8, 8.8], "r²SCAN": {"moments_and_shares": "within VASP's atomic spheres", "by_charge": {"+3": {"nearest_atoms_Å": {"S": [2.33, 2.36, 2.88], "Se": [2.52]}, "largest_move_of_a_host_atom_Å": 2.82, "the_cell's_moment_μB": 0, "highest_filled_orbital": {"eV": -0.19, "percent_on_the_guest": 14}, "lowest_empty_orbital": {"eV": 1.88, "percent_on_the_guest": 43}}, "+1": {"nearest_atoms_Å": {"Zn": [2.29, 2.97], "S": [2.29], "Se": [2.46]}, "largest_move_of_a_host_atom_Å": 1.11, "the_cell's_moment_μB": 0, "highest_filled_orbital": {"eV": 0.5, "percent_on_the_guest": 33}, "lowest_empty_orbital": {"eV": 2.49, "percent_on_the_guest": 41}}, "0": {"nearest_atoms_Å": {"S": [2.15], "Zn": [2.34, 2.37, 3.19]}, "largest_move_of_a_host_atom_Å": 1.25, "the_cell's_moment_μB": 1, "moment_on_the_guest_μB": 0.36, "highest_filled_orbital": {"eV": 0.74, "percent_on_the_guest": 45}, "lowest_empty_orbital": {"eV": 2.01, "percent_on_the_guest": 55}}, "-1": {"nearest_atoms_Å": {"S": [2.22], "Zn": [2.3, 2.35, 2.6]}, "largest_move_of_a_host_atom_Å": 1.44, "the_cell's_moment_μB": 0, "highest_filled_orbital": {"eV": 1.44, "percent_on_the_guest": 34}, "lowest_empty_orbital": {"eV": 3.84, "percent_on_the_guest": 3}}}}, "HSE06": {"moments_and_shares": "Hirshfeld's and Voronoi's, in our DFT code", "by_charge": {"+3": {"nearest_atoms_Å": {"S": [2.29, 2.32, 2.93], "Se": [2.48]}, "largest_move_of_a_host_atom_Å": 2.81, "the_cell's_moment_μB": 0, "highest_filled_orbital": {"eV": -0.1, "percent_on_the_guest": 14}, "lowest_empty_orbital": {"eV": 2.71, "percent_on_the_guest": 36}}, "+1": {"nearest_atoms_Å": {"S": [2.28], "Zn": [2.32, 2.96], "Se": [2.44]}, "largest_move_of_a_host_atom_Å": 1.12, "the_cell's_moment_μB": 0, "highest_filled_orbital": {"eV": 0.59, "percent_on_the_guest": 34}, "lowest_empty_orbital": {"eV": 3.29, "percent_on_the_guest": 37}}, "0": {"nearest_atoms_Å": {"S": [2.15], "Zn": [2.36, 2.37, 3.23]}, "largest_move_of_a_host_atom_Å": 1.25, "the_cell's_moment_μB": 1, "moment_on_the_guest_μB": 0.63, "highest_filled_orbital": {"eV": 0.84, "percent_on_the_guest": 50}, "lowest_empty_orbital": {"eV": 2.73, "percent_on_the_guest": 56}}, "-1": {"nearest_atoms_Å": {"S": [2.23], "Zn": [2.33, 2.35, 2.59]}, "largest_move_of_a_host_atom_Å": 1.45, "the_cell's_moment_μB": 0, "highest_filled_orbital": {"eV": 1.55, "percent_on_the_guest": 37}, "lowest_empty_orbital": {"eV": 4.51, "percent_on_the_guest": 2}}}}, "DD-RSH-CAM": {"moments_and_shares": "Hirshfeld's and Voronoi's, in our DFT code", "by_charge": {"+3": {"nearest_atoms_Å": {"S": [2.28, 2.31, 3.0], "Se": [2.5]}, "largest_move_of_a_host_atom_Å": 2.79, "the_cell's_moment_μB": 0, "highest_filled_orbital": {"eV": -0.1, "percent_on_the_guest": 14}, "lowest_empty_orbital": {"eV": 3.26, "percent_on_the_guest": 37}}, "+1": {"nearest_atoms_Å": {"S": [2.27], "Zn": [2.34, 2.97], "Se": [2.43]}, "largest_move_of_a_host_atom_Å": 1.14, "the_cell's_moment_μB": 0, "highest_filled_orbital": {"eV": 0.73, "percent_on_the_guest": 36}, "lowest_empty_orbital": {"eV": 3.97, "percent_on_the_guest": 36}}, "0": {"nearest_atoms_Å": {"S": [2.15], "Zn": [2.37, 2.4, 3.25]}, "largest_move_of_a_host_atom_Å": 1.25, "the_cell's_moment_μB": 1, "moment_on_the_guest_μB": 0.64, "highest_filled_orbital": {"eV": 0.97, "percent_on_the_guest": 51}, "lowest_empty_orbital": {"eV": 3.38, "percent_on_the_guest": 56}}, "-1": {"nearest_atoms_Å": {"S": [2.22], "Zn": [2.34, 2.37, 2.58]}, "largest_move_of_a_host_atom_Å": 1.46, "the_cell's_moment_μB": 0, "highest_filled_orbital": {"eV": 1.66, "percent_on_the_guest": 38}, "lowest_empty_orbital": {"eV": 5.16, "percent_on_the_guest": 2}}}}}, "structure": {"host": {"relaxed_in": "r²SCAN", "relaxed_by": "our DFT code", "cell": {"a": 5.459}, "sites": [["Zn", "4e", 0.2564, 0.2564, 0.2564], ["Se", "1a", 0, 0, 0], ["S", "3c", 0, 0.5, 0.5]], "starting_structure": "an ordered model of a disordered alloy, made by putting other elements into a structure from the Materials Project or the Crystallography Open Database and relaxing it with the learned potential PET-OMat"}, "defect_in_r²SCAN": {"supercell_vectors_Å": [[-5.459, -5.459, 5.459], [-5.459, 5.459, 5.459], [-5.459, 0.0, -10.918]], "the_16_nearest_atoms_from_the_guest_by_charge_Å": {"+3": [["S", 1.19, -1.54, 1.27], ["S", -1.58, 1.26, 1.22], ["Se", -1.44, -1.38, -1.54], ["S", 1.4, 1.48, -2.04], ["Zn", -0.07, 0.0, -3.04], ["Zn", 2.57, 0.0, 2.51], ["Zn", -0.08, 2.64, 2.52], ["Zn", 2.59, 2.65, -0.16], ["Zn", -2.84, 2.52, -0.35], ["Zn", 2.56, -2.87, -0.22], ["Zn", -2.97, -0.14, 2.51], ["Zn", -0.17, -2.97, 2.57], ["Zn", -3.01, -2.95, -0.11], ["Zn", 2.8, -0.07, -3.17], ["S", 1.19, 1.26, 3.87], ["S", 3.91, 1.26, 1.11]], "+1": [["Zn", -0.75, -2.11, -0.46], ["S", 0.77, 0.81, -2.0], ["Se", -2.17, 0.65, 0.94], ["Zn", 2.11, 2.05, -0.43], ["S", 0.77, -2.78, 1.15], ["Zn", 1.91, -1.0, 2.28], ["Zn", -0.7, 1.96, 2.41], ["S", 0.64, 3.23, 0.95], ["Se", 3.34, 0.42, 0.91], ["S", 0.63, 0.45, 3.62], ["Zn", 1.9, -1.0, -3.12], ["Zn", -0.82, 1.98, -3.27], ["S", -2.27, -2.63, -1.95], ["Zn", -3.59, 1.93, -0.57], ["Zn", -3.45, -1.05, 2.25], ["S", -2.12, 3.21, -1.82]], "0": [["S", 0.1, 2.04, -0.68], ["Zn", -1.78, -0.78, 1.3], ["Zn", 1.37, -0.89, -1.72], ["Zn", 1.3, 2.66, 1.19], ["S", -0.2, -2.01, 2.58], ["S", 2.72, -2.07, -0.24], ["Se", 2.49, 0.91, 2.41], ["Zn", 1.15, -3.22, 1.09], ["S", -3.02, -1.96, -0.25], ["S", -0.21, -1.94, -3.06], ["Zn", -1.77, 2.68, -1.77], ["Zn", -1.54, -3.19, -1.59], ["Se", -2.93, 0.93, 2.47], ["Se", 2.48, 0.87, -2.95], ["Zn", 1.15, -0.57, 3.83], ["Zn", 3.92, -0.54, 1.05]], "-1": [["S", -1.11, -1.92, 0.16], ["Zn", 0.87, 0.89, 1.94], ["Zn", -1.84, 1.02, -1.04], ["Zn", 0.92, -2.21, -1.03], ["S", 2.28, 2.22, 0.43], ["Se", 2.3, -0.72, -2.41], ["S", -0.5, 2.29, -2.49], ["Zn", 3.51, 0.67, -0.81], ["Zn", 0.85, 3.47, -0.96], ["Zn", 0.65, 0.6, -3.61], ["Zn", -2.11, -2.43, 2.04], ["S", -0.52, 2.19, 3.23], ["S", -3.27, 2.18, 0.35], ["Se", 2.21, -0.65, 3.22], ["Se", -3.21, -0.62, -2.29], ["S", 2.26, -3.42, 0.44]]}}}, "notes": {"on all the methods": ["Charges from +5 to −3 were calculated, in a supercell of 48 atoms whose images lie 9.5 Å apart. There, at one mean-value k-point, away from Γ, VASP relaxed 216 defect structures with PBEsol, and then, with r²SCAN, the best at each charge that the defect held. A relaxation stops, often at its first step in the second functional, once it is predicted to gain under 4 meV more in the first or 8 meV in the second (16 after its first step), and that gain is counted. One that runs out of steps may have up to 50 meV left. The size correction (after Kumagai and Oba) uses a static permittivity of 8.8. Of the structures in PBEsol, 120 began from random places, at charges of +3, +2, +1, 0 and −1. An earlier best structure at each such charge was also relaxed further in PBEsol, towards a tolerance of 0.2 meV. Where PBEsol left other forms near the best there, the lowest few were relaxed in r²SCAN too. Last, 16 in PBEsol began from the best structure of a nearby charge. That stage, with its finds carried to nearby charges, lowered the first supercell's own state by 0.10 eV at 0. Since the first supercell's size can decide between close structures, two more of them, at charges of +2 and −1, were relaxed in r²SCAN in a larger one too. So was one that came of relaxing a winner's structure at a nearby charge in the first supercell, at a charge of +1. For the charge −1 such a structure lies 0.15 eV (5% of HSE06's gap) below the earlier choice there, and 0.06 eV above it in the first supercell. It takes that one's place in both cells. A structure that was replaced didn't go on to the hybrids, in which it could be the lower.", "Only its likeliest places and some random ones were calculated, so a lower one may have been missed.", "A guest that takes a host atom's site, and leaves that atom between the others, can count as this defect too, but the search often misses such forms. The values aren't compared with those of the two as separate defects, which may cost less.", "At a charge of +3 it has in effect taken one Zn's site in the first supercell, so the atom without a site is the host's.", "Only the nearest neighbours are listed, so longer bonds may be left out.", "Every value leaves out spin–orbit coupling, which in r²SCAN narrows the host's gap by 0.05 eV (2%).", "The host was relaxed with its symmetry kept. On a coarser k-mesh that both codes took, VASP's gap with the supercell's PAW files differs from our DFT code's in HSE06 by −0.020 eV (−0.7%), and in DD-RSH-CAM by −0.018 eV (−0.5%).", "DD-RSH-CAM's share of exact exchange comes from the electronic permittivity in r²SCAN, and wasn't made self-consistent. Fitted to the screening in the random-phase approximation on r²SCAN's bands, its inverse range is 1.28 Å⁻¹.", "The search can still miss a lower structure. In 91 settled defects of a random sample, twelve further random starting structures at each charge that they held lowered the least energy at some Fermi level by over 0.1 eV in 11, in r²SCAN's first supercell. The median of those falls was 0.4 eV (17% of the gap), and the largest 1.9 eV. Counting unstable charges too, 27 of 424 states fell by over 0.1 eV. This record's search had one more round than was tested there, and how often that still misses a structure wasn't measured.", "At a charge of 0, the search's last stage replaced its earlier state, for a gain of under 0.5 eV. That earlier state could still be the lower in a larger supercell or a hybrid.", "To scale any error here, 0.1 eV is 3.3% of this crystal's gap in HSE06. The tests and other runs of ours that the methods' notes cite mostly used earlier builds of the programs."], "on r²SCAN": ["Aligned by the mean electrostatic potential, HSE06's valence-band top lies 0.42 eV below r²SCAN's, and its conduction-band bottom 0.22 eV above r²SCAN's, whose gap is 2.40 eV with the supercell's settings. Unless it is said below, a deep level stays put while those edges move, so its depth changes by that edge's shift.", "With r²SCAN, VASP also relaxed the states that are stable or nearly so in a larger supercell, of 96 atoms whose images lie 13.4 Å apart, and corrected them likewise. That changed their energies by −0.03 eV at +3, −0.09 eV at +2, −0.01 eV at +1, +0.03 eV at 0 and −0.14 eV at −1. The results include those changes, while the structures and the relaxation that follows a capture are the first cell's. Any other charge takes the change of the nearest one that was repeated, or of that one's earlier structure where the larger cell chose another. Counting from the valence-band top, and with the structures that the larger cell chose, the first cell alone gave (+3/+1) at 0.57 eV; (+1/0) at 1.25 eV; (0/−1) at 2.31 eV. A still larger cell might move (0/−1) by up to as much again, either way.", "The level (+3/+1) takes more than one electron at once, but there the charge +2 lies 0.01 eV higher, so near that a negative U isn't shown.", "At a charge of −1, it has 1 S at 2.22 Å and 3 Zn at 2.30 to 2.60 Å, and one S atom has moved 1.4 Å away from it. At a charge of 0, with one unpaired electron and 65% of the atoms' spin on one As, it has 1 S at 2.15 Å and 2 Zn at 2.34 to 2.37 Å, and one S atom has moved 1.2 Å away from it. At a charge of +1, it has 1 Zn at 2.29 Å, 1 S at 2.29 Å and 1 Se at 2.46 Å, and one Zn atom has moved 1.1 Å away from it. At a charge of +3, it has 2 S at 2.33 to 2.36 Å and 1 Se at 2.52 Å, and one Zn atom has moved 2.8 Å away from it.", "At a charge of +1 the defect can capture an electron from the conduction-band bottom, which frees 1.74 eV. The atoms then rearrange, by 19.5 amu^½ Å in mass-weighted distance, and give 1.74 eV to phonons, which is more than that, so it gives off no light. Of that relaxation, 0.12 eV is the correction for the cell's size, mostly for the ions' polarisation beyond it. The motion and its forces are only those within the cell. An atom moves by 1.5 Å or more, even to the nearest copy of the final structure. Any error in HSE06's gap passes into these energies. So this capture's relaxation probably includes a step from one well to another, which one pair of parabolas doesn't describe, and no phonon energy, Huang–Rhys factor, barrier or width is given. In our tests of an earlier version of this method in GaN, emission peaks were 0.15 to 0.9 eV too low, or 4 to 26% of its gap.", "With the Fermi level at the valence-band top, the formation energy is 2.86 eV at a charge of +5, 10.09 eV at −2 and 13.24 eV at −3. By these runs those charges are never stable, and in a larger cell the defect may not keep them.", "The size correction reaches 3.5 eV in the first supercell, so the energy at a charge of +4 and +3 is less sure. HSE06 often makes so wide a gap too narrow, by a few tenths of an eV or, in the widest, by over 2 eV, so levels may lie further from one edge or both than is given, and one just inside the true gap may be missed. The edges' error also passes into the formation energies of charged states, and of those with a shallow or localised carrier.", "The chemical potentials rest on energies at 0 K in r²SCAN, by our DFT code, of the elements, the host and any competing phases, each relaxed within its symmetry and searched for lower magnetic states in small cells. Those phases were picked from lists of known and predicted crystals by earlier calculations and learned potentials' estimates, so one may have been missed. Unmeasured cells that seem to be only the host with a little of the guest weren't counted."], "on HSE06": ["Our DFT code then relaxed the perfect cell and nine of the defect's structures in HSE06, on the same lattice. The perfect cell's atoms hardly moved. The valence-band top and the gap of 3.03 eV are HSE06's by our DFT code for the crystal's own cell, whose atoms were relaxed likewise, but on a k-mesh and with its symmetry kept. That hardly changed the gap.", "At each structure's end our DFT code searched for a lower electronic state, with the net spin free. The atoms were held in that search, so it can miss a state that is lower only once they have moved. For the states that count it found none more than 0.03 eV lower.", "With r²SCAN, VASP also relaxed the states that are stable or nearly so in a larger supercell, of 96 atoms whose images lie 13.4 Å apart, and corrected them likewise. That changed their energies by −0.03 eV at +3, −0.09 eV at +2, −0.01 eV at +1, +0.03 eV at 0 and −0.14 eV at −1. HSE06 wasn't run in that cell, and its energies at those charges are given the same changes. A still larger cell might move a level by up to as much again, either way. Any other charge takes the change of the nearest one that was repeated, or of that one's earlier structure where the larger cell chose another.", "As the Fermi level rises through the gap, the defect's charge goes from +3 to +1, then 0, then −1. (+3/+1) lies 0.62 eV above the valence-band top and 2.41 eV below the conduction-band bottom. It takes more than one electron at once (negative U), and there the charge +2 lies 0.10 eV higher. (+1/0) lies 1.42 eV above the valence-band top and 1.61 eV below the conduction-band bottom. (0/−1) lies 2.12 eV above the valence-band top and 0.91 eV below the conduction-band bottom.", "Counting from the valence-band top, the study from r²SCAN's energies, in the same gap, has (+3/+1) at 0.58 eV; (+1/0) at 1.30 eV; (0/−1) at 2.14 eV.", "At a charge of −1, it has 1 S at 2.23 Å and 3 Zn at 2.33 to 2.59 Å, and one S atom has moved 1.4 Å away from it. At a charge of 0, with one unpaired electron and 63% of the atoms' spin on one As, it has 1 S at 2.15 Å and 2 Zn at 2.37 Å, and one S atom has moved 1.2 Å away from it. At a charge of +1, it has 1 S at 2.28 Å, 1 Zn at 2.32 Å and 1 Se at 2.44 Å, and one Zn atom has moved 1.1 Å away from it. At a charge of +3, it has 2 S at 2.29 to 2.32 Å and 1 Se at 2.48 Å, and one Zn atom has moved 2.8 Å away from it.", "The defect's own relaxation in HSE06 gained 0.02 eV at +5, 0.01 eV at +4, 0.03 eV at +3, 0.01 eV at +2, 0.01 eV at +1, 0.02 eV at 0, 0.01 eV at −1, 0.22 eV at −2 and 0.01 eV at −3.", "At a charge of +1 the defect can capture an electron from the conduction-band bottom, which frees 1.61 eV. The atoms then rearrange, by 19.9 amu^½ Å in mass-weighted distance, and give 1.76 eV to phonons, which is more than that, so it gives off no light. Of that relaxation, 0.12 eV is the correction for the cell's size, mostly for the ions' polarisation beyond it. The motion and its forces are only those within the cell. An atom moves by 1.5 Å or more, even to the nearest copy of the final structure. Any error in HSE06's gap passes into these energies. So this capture's relaxation probably includes a step from one well to another, which one pair of parabolas doesn't describe, and no phonon energy, Huang–Rhys factor, barrier or width is given. This hybrid's light, as it's calculated here, wasn't checked against measurement.", "HSE06 often makes so wide a gap too narrow, by a few tenths of an eV or, in the widest, by over 2 eV, so levels may lie further from one edge or both than is given, and one just inside the true gap may be missed."], "on DD-RSH-CAM": ["Our DFT code then relaxed the perfect cell and nine of the defect's structures in DD-RSH-CAM, on the same lattice. The perfect cell's atoms hardly moved. The valence-band top and the gap of 3.71 eV are DD-RSH-CAM's by our DFT code for the crystal's own cell, whose atoms were relaxed likewise, but on a k-mesh and with its symmetry kept. That widened the gap by 0.01 eV. DD-RSH-CAM's share of exact exchange falls from 100% at short range to 18% at long range, which is the inverse of the crystal's electronic permittivity, and is half way between at 0.4 Å.", "At each structure's end our DFT code searched for a lower electronic state, with the net spin free. The atoms were held in that search, so it can miss a state that is lower only once they have moved. For the states that count it found none more than 0.03 eV lower.", "With r²SCAN, VASP also relaxed the states that are stable or nearly so in a larger supercell, of 96 atoms whose images lie 13.4 Å apart, and corrected them likewise. That changed their energies by −0.03 eV at +3, −0.09 eV at +2, −0.01 eV at +1, +0.03 eV at 0 and −0.14 eV at −1. DD-RSH-CAM wasn't run in that cell, and its energies at those charges are given the same changes. A still larger cell might move a level by up to as much again, either way. Any other charge takes the change of the nearest one that was repeated, or of that one's earlier structure where the larger cell chose another.", "As the Fermi level rises through the gap, the defect's charge goes from +3 to +1, then 0, then −1. (+3/+1) lies 1.06 eV above the valence-band top and 2.65 eV below the conduction-band bottom. It takes more than one electron at once (negative U), and there the charge +2 lies 0.16 eV higher. (+1/0) lies 1.85 eV above the valence-band top and 1.85 eV below the conduction-band bottom. (0/−1) lies 2.49 eV above the valence-band top and 1.22 eV below the conduction-band bottom.", "Counting from the valence-band top, the study from r²SCAN's energies, in HSE06's gap of 3.0 eV, has (+3/+1) at 0.58 eV; (+1/0) at 1.30 eV; (0/−1) at 2.14 eV. That puts (+3/+1) 2.46 eV, (+1/0) 1.74 eV and (0/−1) 0.89 eV below HSE06's conduction-band bottom.", "At a charge of −1, it has 1 S at 2.22 Å and 3 Zn at 2.34 to 2.58 Å, and one S atom has moved 1.5 Å away from it. At a charge of 0, with one unpaired electron and 64% of the atoms' spin on one As, it has 1 S at 2.15 Å and 2 Zn at 2.38 Å, and one S atom has moved 1.3 Å away from it. At a charge of +1, it has 1 S at 2.27 Å, 1 Zn at 2.34 Å and 1 Se at 2.43 Å, and one Zn atom has moved 1.1 Å away from it. At a charge of +3, it has 2 S at 2.28 to 2.31 Å and 1 Se at 2.50 Å, and one Zn atom has moved 2.8 Å away from it.", "At a charge of +5 it can rearrange, but the best such structure that was found misses being stable by 0.68 eV where it comes nearest: it has 3 S at 2.19 Å and 1 Se at 2.36 Å, and one Zn atom has moved 2.9 Å away from it.", "The defect's own relaxation in DD-RSH-CAM gained 0.04 eV at +5, 0.05 eV at +4, 0.08 eV at +3, 0.04 eV at +2, 0.03 eV at +1, 0.03 eV at 0, 0.03 eV at −1, 0.20 eV at −2 and 0.04 eV at −3.", "At a charge of +1 the defect can capture an electron from the conduction-band bottom, which frees 1.85 eV. The atoms then rearrange, by 20.0 amu^½ Å in mass-weighted distance, and give 1.80 eV to phonons, so the emission peaks at 0.06 eV. Of that relaxation, 0.13 eV is the correction for the cell's size, mostly for the ions' polarisation beyond it. The motion and its forces are only those within the cell. An atom moves by 1.5 Å or more, even to the nearest copy of the final structure. Any error in DD-RSH-CAM's gap passes into these energies. So this capture's relaxation probably includes a step from one well to another, which one pair of parabolas doesn't describe, and no phonon energy, Huang–Rhys factor, barrier or width is given. By these energies so much of what the capture frees goes to phonons that it would hardly give light, so its peak is only for information. This hybrid's light, as it's calculated here, wasn't checked against measurement."]}, "run_times": ["HSE06 single point, with a search for lower states, in our DFT code, 2 runs (48 to 49 atoms): 111 to 377 s each on 8 vCPUs (AMD EPYC, Intel Xeon).", "HSE06 relaxation, with a search for lower states, in our DFT code, 12 runs (48 to 49 atoms): 55 to 470 s each on 8 vCPUs (AMD EPYC, Intel Xeon).", "HSE06 band edges of the host in our DFT code (8 atoms): 5 s on 16 vCPUs (AMD EPYC).", "HSE06 relaxation of the host's own cell in our DFT code (8 atoms): 12 s on 8 vCPUs (AMD EPYC).", "HSE06 band edges of the host in our DFT code (8 atoms): 9 s on 8 vCPUs (AMD EPYC).", "DD-RSH-CAM single point, with a search for lower states, in our DFT code, 2 runs (48 to 49 atoms): 128 to 280 s each on 8 vCPUs (AMD EPYC, Intel Xeon).", "DD-RSH-CAM relaxation, with a search for lower states, in our DFT code, 12 runs (48 to 49 atoms): 63 to 740 s each on 8 vCPUs (AMD EPYC, Intel Xeon).", "DD-RSH-CAM band edges of the host in our DFT code (8 atoms): 8 s on 16 vCPUs (AMD EPYC).", "DD-RSH-CAM relaxation of the host's own cell in our DFT code (8 atoms): 11 s on 8 vCPUs (AMD EPYC).", "DD-RSH-CAM band edges of the host in our DFT code (8 atoms): 12 s on 8 vCPUs (AMD EPYC).", "HSE06 single point of a reference in our DFT code (2 atoms): 28 s on 8 vCPUs (AMD EPYC).", "r²SCAN single point, with a search for lower states, in our DFT code, 5 runs (48 to 49 atoms): 29 to 92 s each on 8 vCPUs (AMD EPYC, Intel Xeon).", "r²SCAN single point of a reference in our DFT code (2 atoms): 5 s on 8 vCPUs (AMD EPYC).", "G₀W₀ of the host in our DFT code (8 atoms): 8 s on 16 vCPUs (AMD EPYC).", "G₀W₀ of a doped supercell in our DFT code, 3 runs (49 atoms): 54 to 149 s each on 16 vCPUs (AMD EPYC, Intel Xeon)."]}